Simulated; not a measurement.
{"formula": "Ca2CuAlO5", "space_group": "Ima2", "property": "electric field gradients and quadrupole couplings", "method": {"name": "r²SCAN", "program": "dft", "known_error": "These runs use the DFT code's usual PAW data, as the ground state did."}, "notes": ["The gradients are for atoms at rest. Vzz is the tensor's principal value of largest size. A coupling is the size of eQVzz/h, for the isotope's tabulated quadrupole moment Q (Stone, IAEA, INDC(NDS)-0833, 2021). A site's number counts its element's sites in the structure's order.", "The gradients are those of the magnetic state, whose order, uneven filling of the orbitals or slight distortion can give a site a gradient or an asymmetry that the structure's symmetry forbids. Where it makes a site's atoms differ, the largest is given. An NQR line leaves out the hyperfine field of that order, which would split it.", "The remaining notes are on the crystal's structure and ground state.", "Without a U, r²SCAN can turn an insulating oxide or halide with moments into a metal.", "r²SCAN can give a metal moments that are too large, or that the real one lacks, and can choose the wrong order."], "caution": "Some of these results are doubtful; see the notes after them.", "structure": {"cell": {"a": 14.141, "b": 5.62, "c": 5.269}, "sites": [["Ca", "8c", 0.1068, 0.034, 0], ["Cu", "4a", 0, 0, 0.4895], ["Al", "4b", 0.25, 0.5813, 0.0393], ["O", "4b", 0.25, 0.6431, 0.3729], ["O", "8c", 0.0156, 0.7456, 0.2426], ["O", "8c", 0.1451, 0.0692, 0.4675]], "relaxed_in": "r²SCAN", "starting_structure": "a calculated one from the Alexandria database"}, "values": {"sites": {"Ca": {"Vzz_1e21_V_per_m2": -2.3, "asymmetry": 0.82, "isotope": "43Ca", "quadrupole_coupling_size_MHz": 2.27, "highest_NQR_line_MHz": 0.451}, "Cu": {"Vzz_1e21_V_per_m2": 4.18, "asymmetry": 0.26, "Vzz_axis": "towards a neighbouring O", "isotope": "63Cu", "quadrupole_coupling_size_MHz": 22.3, "highest_NQR_line_MHz": 11.3}, "Al": {"Vzz_1e21_V_per_m2": -2.06, "asymmetry": 0.11, "isotope": "27Al", "quadrupole_coupling_size_MHz": 7.32, "highest_NQR_line_MHz": 2.19}, "O1": {"Vzz_1e21_V_per_m2": 3.33, "asymmetry": 0.67, "isotope": "17O", "quadrupole_coupling_size_MHz": 2.06, "highest_NQR_line_MHz": 0.575}, "O2": {"Vzz_1e21_V_per_m2": 14.3, "asymmetry": 0.05, "isotope": "17O", "quadrupole_coupling_size_MHz": 8.82, "highest_NQR_line_MHz": 2.65}, "O3": {"Vzz_1e21_V_per_m2": 7.26, "asymmetry": 0.2, "isotope": "17O", "quadrupole_coupling_size_MHz": 4.49, "highest_NQR_line_MHz": 1.34}}}, "ground_state": {"method": "r²SCAN", "program": "dft", "energy_above_hull_meV_per_atom": 45, "magnetic_order": "antiferromagnetic"}, "notes_on_the_results": {"notes": ["By Löwdin's projections in the DFT code, Cu's d orbitals hold 9.07 electrons, and dxy + dx²−y² − (dxz + dyz)/2 − dz² is −0.01, with z along the axis of Vzz. These counts move charge from anions to cations, so they compare only between sites with like neighbours, and to about 0.03 electron. A positive imbalance makes Vzz more positive, but uneven p orbitals, which aren't counted, often outweigh it.", "At Ca, Al, O1, O2 and O3, a coarser mesh of k-points may change the gradient by up to a quarter, or by 0.04 × 10²¹ V/m² where it is small.", "Where the asymmetry is near 1, Vzz's sign and axis say little."]}, "run_times": {"this_property": ["r²SCAN single point with electric field gradients (18 atoms, 864 k-points, spin-polarised): 74 s on 16 vCPUs (Intel Xeon).", "r²SCAN single point with electric field gradients on a coarser k-mesh as a check (18 atoms, 480 k-points, spin-polarised): 4.2 min on 4 vCPUs (Intel Xeon).", "r²SCAN single point (18 atoms, 200 k-points, spin-polarised): 61 s on 16 vCPUs (AMD EPYC).", "Together these used 53 vCPU-minutes."]}}